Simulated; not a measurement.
{"formula": "Co8Ir", "space_group": "I4/mmm", "property": "shifts of the vibrations at Γ with pressure", "method": {"name": "harmonic modes at Γ, from force constants by displacements in r²SCAN, in cells with 2% less and more volume, with the shape and atoms relaxed, in the same magnetic order", "program": "The DFT code, with our own scripts for the modes and their slopes", "known_error": "In our only test on a metal, Sb, the slope was nearly twice the measured one, while in 14 insulators without moments, half of 62 measured slopes, all under 10 cm⁻¹ per GPa, were met within 0.4."}, "notes": ["A Grüneisen parameter is −d ln ν/d ln V, and a slope is that times the frequency over the bulk modulus, both at zero pressure and 0 K.", "In our tests, two codes' Grüneisen parameters differed by up to 0.15 for lines above 170 cm⁻¹, and mostly by up to 0.4 for those from 90 to 150, and none under 90 was compared. For a line near 90 cm⁻¹ that pressure softens fast, they were −5.9 and −4.4.", "In our tests on 20 non-magnetic metals in r²SCAN, 1.5 times the k-points along each axis changed the highest line's Grüneisen parameter by 3% or less in 18, and by 10 and 14% in the other two.", "The k-points can move a metal's low modes far: in our tests a denser mesh raised one by half in one metal, and made a large imaginary one real in another.", "The values leave out spin–orbit coupling.", "The remaining notes are on the crystal's structure and ground state.", "r²SCAN puts the magnetic metals Cr, Fe and Co too low in energy beside many of their compounds, so one that has been made can seem unstable, most of all where that element is among its competing phases.", "The magnetic orders were compared without spin–orbit coupling, which is strong on Ir, and can change which is lowest.", "r²SCAN can give a metal moments that are too large, or that the real one lacks, and can choose the wrong order."], "caution": "Some of these results are doubtful; see the notes after them.", "values": {"highest_mode_slope_cm-1_per_GPa": 2.3, "highest_mode_gruneisen_parameter": 1.73, "least_gruneisen_parameter_of_modes_from_50_cm-1": 1.16, "modes": [{"frequency_cm-1": 139, "symmetry": "Eu", "allowed_in": "infrared", "gruneisen_parameter": 1.2, "slope_cm-1_per_GPa": 0.8, "kinetic_energy_and_motion": "Ir 53%, Co 47%"}, {"frequency_cm-1": 139, "symmetry": "A2u", "allowed_in": "infrared", "gruneisen_parameter": 1.2, "slope_cm-1_per_GPa": 0.8, "kinetic_energy_and_motion": "Ir 56%, Co 44%"}, {"frequency_cm-1": 164, "symmetry": "A2g", "allowed_in": "neither Raman nor infrared", "gruneisen_parameter": 1.6, "slope_cm-1_per_GPa": 1.3, "kinetic_energy_and_motion": "Co 100%"}, {"frequency_cm-1": 179, "symmetry": "A2g", "allowed_in": "neither Raman nor infrared", "gruneisen_parameter": 1.27, "slope_cm-1_per_GPa": 1.1, "kinetic_energy_and_motion": "Co 100%"}, {"frequency_cm-1": 186, "symmetry": "B1u", "allowed_in": "neither Raman nor infrared", "gruneisen_parameter": 1.35, "slope_cm-1_per_GPa": 1.2, "kinetic_energy_and_motion": "Co 100%"}, {"frequency_cm-1": 188, "symmetry": "Eg", "allowed_in": "Raman", "gruneisen_parameter": 1.69, "slope_cm-1_per_GPa": 1.5, "kinetic_energy_and_motion": "Co 100%"}, {"frequency_cm-1": 192, "symmetry": "Eu", "allowed_in": "infrared", "gruneisen_parameter": 1.16, "slope_cm-1_per_GPa": 1.1, "kinetic_energy_and_motion": "Co 99%"}, {"frequency_cm-1": 193, "symmetry": "B1g", "allowed_in": "Raman", "gruneisen_parameter": 1.28, "slope_cm-1_per_GPa": 1.2, "kinetic_energy_and_motion": "Co 100%"}, {"frequency_cm-1": 199, "symmetry": "B2g", "allowed_in": "Raman", "gruneisen_parameter": 1.46, "slope_cm-1_per_GPa": 1.4, "kinetic_energy_and_motion": "Co 100%"}, {"frequency_cm-1": 208, "symmetry": "Eu", "allowed_in": "infrared", "gruneisen_parameter": 1.99, "slope_cm-1_per_GPa": 2.0, "kinetic_energy_and_motion": "Co 90%"}, {"frequency_cm-1": 224, "symmetry": "A2u", "allowed_in": "infrared", "gruneisen_parameter": 1.53, "slope_cm-1_per_GPa": 1.6, "kinetic_energy_and_motion": "Co 85%, Ir 15%"}, {"frequency_cm-1": 239, "symmetry": "B2u", "allowed_in": "neither Raman nor infrared", "gruneisen_parameter": 2.18, "slope_cm-1_per_GPa": 2.5, "kinetic_energy_and_motion": "Co 100%"}, {"frequency_cm-1": 240, "symmetry": "B2g", "allowed_in": "Raman", "gruneisen_parameter": 2.31, "slope_cm-1_per_GPa": 2.6, "kinetic_energy_and_motion": "Co 100%"}, {"frequency_cm-1": 250, "symmetry": "Eg", "allowed_in": "Raman", "gruneisen_parameter": 1.81, "slope_cm-1_per_GPa": 2.2, "kinetic_energy_and_motion": "Co 100%"}, {"frequency_cm-1": 258, "symmetry": "Eu", "allowed_in": "infrared", "gruneisen_parameter": 1.63, "slope_cm-1_per_GPa": 2.0, "kinetic_energy_and_motion": "Co 93%"}, {"frequency_cm-1": 264, "symmetry": "B1g", "allowed_in": "Raman", "gruneisen_parameter": 1.63, "slope_cm-1_per_GPa": 2.0, "kinetic_energy_and_motion": "Co 100%"}, {"frequency_cm-1": 266, "symmetry": "A1g", "allowed_in": "Raman", "gruneisen_parameter": 1.32, "slope_cm-1_per_GPa": 1.7, "kinetic_energy_and_motion": "Co 100%"}, {"frequency_cm-1": 279, "symmetry": "A1g", "allowed_in": "Raman", "gruneisen_parameter": 1.73, "slope_cm-1_per_GPa": 2.3, "kinetic_energy_and_motion": "Co 100%"}], "bulk_modulus_GPa": 209, "percent_change_of_axes_for_1_percent_of_volume": {"a": 0.3, "c": 0.4}}, "structure": {"cell": {"a": 7.567, "c": 3.575}, "sites": [["Co", "8h", 0.3299, 0.3299, 0], ["Co", "8i", 0.3372, 0, 0], ["Ir", "2a", 0, 0, 0]], "relaxed_in": "r²SCAN", "starting_structure": "a calculated one from the Alexandria database"}, "ground_state": {"method": "r²SCAN", "program": "dft", "energy_above_hull_meV_per_atom": 14, "magnetic_order": "ferromagnetic"}, "notes_on_the_results": {"notes": ["If it's really a metal, free electrons largely hide the infrared lines.", "A separate calculation of its harmonic spectrum, by frozen waves, found no imaginary mode at its own wavevectors."]}, "run_times": {"this_property": ["r²SCAN relaxation in a fixed cell, 7 runs (9 atoms, 1,029 k-points, spin-polarised): from 12 s (1 step) to 31 s (3 steps) on 16 vCPUs (AMD EPYC), summing to 2.5 min.", "r²SCAN finite-difference Γ-point phonons with their ground state, 3 runs (9 atoms, 1,029 k-points, spin-polarised): 6.3 to 10 min each on 16 vCPUs (Intel Xeon), summing to 27 min.", "Together these used 7.8 vCPU-hours."]}}